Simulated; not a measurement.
{"formula": "Cu2TiV3(PO4)6", "space_group": "P1", "property": "relaxed structure and formation energy", "method": {"name": "r²SCAN+U (U = 1.4 eV on Ti and 1 eV on V)", "program": "dft", "known_error": "On oxides and halides with a U in our tests, it missed measured formation enthalpies by 0.03 eV per atom and volumes by 1% on average. Its competing phases and elements may have used any of our builds. Put on one zero, their energies agreed within 0.13 meV per atom in nine of ten, but about one magnetic run in fifty ended in another state."}, "notes": ["A learned potential took the relaxation's first steps, and DFT finished it. No distortion of lower symmetry was looked for, except any that an order of spins or orbitals brings, so the crystal may be unstable against one.", "The hull is built from a list of measured and predicted phases of these elements, in the same method. Most of those were relaxed by a learned potential and then loosely by DFT, which in a few left the potential's cell as it was.", "The energies of the metals with a U, and of O₂, F₂ and Cl₂, each have a shift that is fitted to measured formation enthalpies.", "A label such as Cu1 counts that element's sites, in the structure's order.", "The formation energy is relative to fcc Cu, Ti's fitted energy, V's fitted energy, black P (measured enthalpies usually start from red P or else from white P, which lies higher) and O₂'s fitted energy.", "r²SCAN binds monovalent Cu in oxides too weakly against divalent Cu and the metal, by about 0.1 eV for each Cu atom in our test against measurement. So it makes Cu₂O unstable against CuO and Cu, though the real one is stable.", "r²SCAN+U can choose the wrong magnetic order, or give one to a crystal that really has none.", "With a U, an order of the d orbitals can distort a crystal far more than it really does."], "caution": "Some of these results are doubtful; see the notes after them.", "structure": {"cell": {"a": 8.405, "b": 8.423, "c": 8.529, "alpha": 119.35, "beta": 90.63, "gamma": 119.42}, "sites": [["Cu", "1a", 0, 0, 0], ["Cu", "1a", 0.4938, 0.9923, 0.4972], ["Ti", "1a", 0.3605, 0.2882, 0.6526], ["V", "1a", 0.1416, 0.7189, 0.8659], ["V", "1a", 0.6438, 0.7188, 0.3664], ["V", "1a", 0.8584, 0.2843, 0.1514], ["P", "1a", 0.0461, 0.7895, 0.544], ["P", "1a", 0.2475, 0.4946, 0.047], ["P", "1a", 0.4602, 0.2092, 0.2568], ["P", "1a", 0.5433, 0.7956, 0.7583], ["P", "1a", 0.7551, 0.5101, 0.9728], ["P", "1a", 0.9539, 0.2137, 0.4713], ["O", "1a", 0.006, 0.5681, 0.3841], ["O", "1a", 0.0643, 0.8215, 0.7381], ["O", "1a", 0.0814, 0.3125, 0.0619], ["O", "1a", 0.1189, 0.194, 0.5134], ["O", "1a", 0.1883, 0.6184, 0.0089], ["O", "1a", 0.244, 0.97, 0.5593], ["O", "1a", 0.2651, 0.0303, 0.0929], ["O", "1a", 0.3068, 0.3724, 0.884], ["O", "1a", 0.3823, 0.8167, 0.8192], ["O", "1a", 0.411, 0.6661, 0.2393], ["O", "1a", 0.4477, 0.1788, 0.4221], ["O", "1a", 0.4998, 0.5697, 0.6964], ["O", "1a", 0.5023, 0.4322, 0.3207], ["O", "1a", 0.5602, 0.8246, 0.5933], ["O", "1a", 0.5898, 0.3345, 0.7803], ["O", "1a", 0.6219, 0.1854, 0.1936], ["O", "1a", 0.6938, 0.6304, 0.131], ["O", "1a", 0.7382, 0.9717, 0.9238], ["O", "1a", 0.7573, 0.0284, 0.4509], ["O", "1a", 0.8173, 0.3858, 0.0105], ["O", "1a", 0.8872, 0.8162, 0.5064], ["O", "1a", 0.9195, 0.6887, 0.9538], ["O", "1a", 0.9397, 0.1856, 0.2784], ["O", "1a", 0.9918, 0.4319, 0.6311]], "relaxed_in": "r²SCAN+U (U = 1.4 eV on Ti and 1 eV on V)", "before_relaxation": {"source": "a calculated one from the Materials Project", "space_group": "R3", "cell": {"a": 8.631, "c": 21.158}, "sites": [["Cu", "3a", 0, 0, 0], ["Cu", "3a", 0, 0, 0.499], ["Ti", "3a", 0, 0, 0.1415], ["V", "3a", 0, 0, 0.3565], ["V", "3a", 0, 0, 0.6416], ["V", "3a", 0, 0, 0.8564], ["P", "9b", 0.0429, 0.376, 0.916], ["P", "9b", 0.0451, 0.6681, 0.4155], ["O", "9b", 0.0054, 0.8127, 0.6885], ["O", "9b", 0.0066, 0.1907, 0.1898], ["O", "9b", 0.0228, 0.1869, 0.9172], ["O", "9b", 0.0242, 0.8371, 0.4173], ["O", "9b", 0.146, 0.4719, 0.9761], ["O", "9b", 0.1469, 0.6746, 0.4758], ["O", "9b", 0.1676, 0.69, 0.7472], ["O", "9b", 0.1691, 0.4794, 0.2471]]}}, "values": {"formation_energy_eV_per_atom": -2.392, "energy_above_hull_meV_per_atom": 26, "band_gap_eV": 0.0, "states_at_fermi_level_per_eV_per_atom": 0.18, "unenhanced_sommerfeld_coefficient_mJ_per_K2_per_mol_of_atoms": 0.42, "density_g_per_cm3": 3.45, "volume_Å3_per_atom": 12.01, "magnetic_order": "ferrimagnetic", "kind_of_order_is_decided_in_this_method": true, "net_moment_μB_per_formula_unit": 3.0, "dimensions_of_bonding": 3, "is_polar": true, "nearest_neighbours_Å": {"P–O": 1.51, "V–O": 1.86, "Ti–O": 1.88, "Cu–O": 2.11}, "neighbours": {"Cu1 and Cu2": "6 O at 2.11 to 2.37 Å", "Ti": "6 O at 1.88 to 2.04 Å [TiO₆ octahedron, angles 78 to 97°]", "V1, V2 and V3": "6 O at 1.86 to 2.01 Å [VO₆ octahedron, angles 79 to 98°]", "P1, P2, P3, P4, P5 and P6": "4 O at 1.51 to 1.55 Å", "O1, O5, O9, O13, O16, O17, O20, O21 and O24": "1 P at 1.51 to 1.54 Å and 1 V at 1.86 to 1.92 Å (P–O–V 154 to 156°)", "O2, O3, O7, O10, O14, O18, O19, O22 and O23": "1 P at 1.53 to 1.55 Å, 1 V at 1.94 to 2.01 Å and 1 Cu at 2.13 to 2.35 Å", "O4, O8 and O12": "1 P at 1.53 to 1.54 Å and 1 Ti at 1.88 to 1.90 Å (P–O–Ti 156°)", "O6 and O11": "1 P at 1.55 Å, 1 Ti at 2.02 to 2.04 Å and 1 Cu at 2.11 to 2.15 Å", "O15": "1 P at 1.54 Å, 1 Ti at 1.96 Å (P–O–Ti 137°) and 1 Cu at 2.37 Å"}, "shortest_distances_of_other_pairs_Å": {"Cu–V": 2.91, "Cu–Ti": 2.96}, "lowest_mixture_of_other_formulas": [{"formula": "VPO4", "space_group": "Cmcm", "share_of_atoms": 0.333, "formation_energy_eV_per_atom": -2.574, "structure_is_from": "the Materials Project"}, {"formula": "TiP2O7", "space_group": "P2_1/c", "share_of_atoms": 0.278, "formation_energy_eV_per_atom": -2.761, "structure_is_by_analogy": true}, {"formula": "Cu(VO)2(PO4)2", "space_group": "P2_1/c", "share_of_atoms": 0.208, "formation_energy_eV_per_atom": -2.283, "structure_is_by_analogy": true}, {"formula": "Cu3(PO4)2", "space_group": "P-1", "share_of_atoms": 0.181, "formation_energy_eV_per_atom": -1.758, "structure_is_from": "the Materials Project"}], "energy_above_that_mixture_meV_per_atom": 26}, "notes_on_the_results": {"notes": ["The states at the Fermi level are averaged over about 0.1 eV. Its bands overlap so little that this average may be what gives it most of them, so they and the Sommerfeld coefficient are only rough.", "The crystal's relaxation began in space group R3 with 36 atoms in the primitive cell, and didn't keep that symmetry.", "Through its 6 O, Cu1 shares faces with 2 V, and corners with 6 P. Through its 6 O, Cu2 shares faces with 1 Ti and 1 V, and corners with 6 P. Through its 6 O, Ti shares a face with 1 Cu, and corners with 6 P. Through its 6 O, each V shares a face with 1 Cu, and corners with 6 P. Through its 4 O, each P shares corners with 2 Cu, 1 Ti and 3 V.", "No other structure of this formula was found to lie lower.", "Occupations of the d shells' natural orbitals, out of 1 for each spin, with U = 1.4 eV on Ti and 1 eV on V: Ti, majority 0.27 × 2, 0.17 × 2, 0.15 and minority 0.27 × 2, 0.17 × 2, 0.14; V1, majority 0.98, 0.61, 0.26 × 2, 0.19 and minority 0.24, 0.23, 0.13, 0.11, 0.08; V3, majority 0.99, 0.34, 0.29, 0.28, 0.24 and minority 0.26, 0.25, 0.16, 0.15, 0.10; V2, majority 0.99, 0.61, 0.26, 0.25, 0.19 and minority 0.24, 0.23, 0.13, 0.12, 0.08.", "The electrons with a U may settle in several states, and this is the lowest that a search found in this cell. The orbitals with a U have less symmetry than the starting structure, and the atoms were free to follow.", "Any gap is under 0.05 eV, as the valence and conduction bands touch or nearly do. They are at most 0.03 eV apart.", "The crystal comes out as a metal with its U, which suits insulators: a U favours moments, and an order of charges or orbitals that would open a gap can be missed."]}, "run_times": {"relaxation_and_ground_state": ["The learned potential PET-OMat, first guess at the structure, which DFT may not use (36 atoms): 16 s on 4 vCPUs (Intel Xeon).", "r²SCAN+U single point, 3 runs (36 atoms, spin-polarised): from 60 s (3×3×3 k-mesh) to 20 min (4×4×4 k-mesh, light settings) on 16 vCPUs (AMD EPYC), summing to 32 min.", "r²SCAN+U search for the lowest filling of the orbitals, 3 runs (36 atoms, spin-polarised, light settings): from 2.0 min (8 k-points) to 16 min (9 k-points) on 4 vCPUs (AMD EPYC), summing to 33 min.", "r²SCAN+U single point, 48 runs: from 26 s (36 atoms, 4×4×4 k-mesh, light settings) to 8.9 min (72 atoms, 108 k-points, spin-polarised) on 16 vCPUs (AMD EPYC), summing to 95 min.", "r²SCAN+U relaxation, 8 runs (spin-polarised): from 4.6 min (36 atoms, 6×6×6 k-mesh, 2 steps) to 20 min (36 atoms, 5×5×5 k-mesh, 22 steps) on 16 vCPUs (AMD EPYC), summing to 82 min.", "r²SCAN+U single point with band energies, 3 runs (36 atoms, 6×6×6 k-mesh, spin-polarised): from 2.6 min (bands at 1 k-point) to 4.0 min (bands at 260 k-points) on 16 vCPUs (AMD EPYC), summing to 10 min.", "Together these used 61 vCPU-hours."]}}